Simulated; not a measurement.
{"formula": "HgF2", "space_group": "Fm-3m", "property": "a structure, formation energy and energy above competing phases from up to four learned potentials", "method": {"name": "a look by learned potentials, starting from the crystal as relaxed in r²SCAN", "program": "UPET 0.3.1; MACE 0.3.16; ASE 3.30", "run_in": "the learned potential PET-MAD", "as_run": ["Learned potentials relaxed the crystal again, with its symmetry kept, so the structure and all values here come from their relaxations and not from DFT's. They give no moments and no gap. This is PET-MAD's structure."], "in_general": "Up to four learned potentials, and not DFT, relax the crystal, its elements and its likeliest competing phases: PET-MAD 1.6 and PET-OMATPES, which learned r²SCAN, and PET-OMat and MACE-MPA-0, which learned PBE. The first that suits it gives the values. None has dispersion or tells magnetic orders apart. For nine in ten dense, nonmagnetic crystals, volume was within 1% of r²SCAN's, and energy above competing phases within 25 meV per atom. ASE relaxes each structure, and our own scripts compare their energies. A gas is taken as a solid, with a fixed correction to r²SCAN's gas in the potentials that learned that functional."}, "notes": ["potential | learned from | space group | volume (Å³ per atom) | formation energy (eV per atom) | height above the lowest mixture (meV per atom) | height above the formula's lowest other listed structure (meV per atom)", "Fixed settings of the potentials' relaxations of a crystal and its competing phases, unless a run says otherwise: BFGS moves the atoms and the cell together, in steps of up to 0.15 Å, until the forces are under 0.003 eV/Å or ten energies in a row lie within 0.04 meV per atom. It stops after 300 steps, or fewer in a cell of over 20 atoms, and has then settled only if its energy moved by under 2 meV per atom in the last fifth of those steps."], "structure": {"cell": {"a": 5.547}, "sites": [["Hg", "4a", 0, 0, 0], ["F", "8c", 0.25, 0.25, 0.25]], "relaxed_in": "r²SCAN", "starting_structure": "a measured one from the Crystallography Open Database"}, "values": {"volume_in_a_learned_potential_at_its_own_relaxed_structure_in_Å³_per_atom": 14.24, "formation_energy_in_a_learned_potential_at_its_own_relaxed_structures_in_eV_per_atom": -1.624, "energy_above_competing_phases_in_a_learned_potential_at_its_own_relaxed_structures_in_meV_per_atom": -229}, "notes_on_the_results": {"notes": ["Learned potentials relaxed the crystal again, with its symmetry kept, so the structure and all values here come from their relaxations and not from DFT's. They give no moments and no gap. This is PET-MAD's structure.", "Relaxed HgF₂: space group Fm-3m, 3 atoms in the primitive cell, 14.24 Å³ per atom, 9.28 g/cm³", "{\"group\": \"Fm-3m\", \"cell\": {\"a\": 5.549}, \"sites\": [[\"Hg\", \"4a\", 0, 0, 0], [\"F\", \"8c\", 0.25, 0.25, 0.25]]}", "Neighbours: Hg has 8 F at 2.40 Å [HgF₈ cube]. F has 4 Hg at 2.40 Å. The shortest Hg–Hg distance is 3.92 Å.", "PET-MAD | r²SCAN | Fm-3m | 14.24 | −1.624 | −229 | −14", "PET-OMATPES | r²SCAN | Fm-3m | 14.31 | −1.596 | −221 | −17", "PET-OMat | PBE | Fm-3m | 15.04 | −1.389 | −190 | −31", "MACE-MPA-0 | PBE | Fm-3m | 15.19 | −1.404 | −196 | −43", "Each potential's energies are on its own scale. It relaxed the elements too, and the listed phases that were likeliest to compete: 3 compounds of other formulas and one other structure of this formula. In PET-MAD the energy above these competing phases is −229 meV per atom, which is the height above the mixture.", "In each potential, the lowest mixture is 67% Hg₂F₅ (from Alexandria, space group P-1) and 33% Hg₃F₄ (from Alexandria, space group C2/m), by atoms. In each potential, the formula's lowest other listed structure is HgF₂ (from the Materials Project, space group Pnma).", "Relaxing the crystal took 2 steps in PET-MAD, 2 steps in PET-OMATPES (from PET-MAD's result), 3 steps in PET-OMat and 3 steps in MACE-MPA-0."]}, "run_times": {"this_calculation": ["The learned potentials MACE-MPA-0, PET-MAD, PET-OMat and PET-OMATPES, relaxation in each, 11 runs: from 13 s (3 atoms) to 47 s (14 atoms) on 4 vCPUs, summing to 5.6 min."]}}